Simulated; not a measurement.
{"formula": "SrNi5Sb3", "space_group": "Cmcm", "property": "orbital make-up of the electronic states", "method": {"name": "r²SCAN, with Löwdin's projections of the states", "program": "our DFT code", "known_error": "In our tests on 61 crystals, our DFT code and VASP agreed within 0.05 eV on a centre and 1 point on a share nine times in ten, but another choice of orbitals often changes a share by 10 to 60% of itself, and typically moves a centre by 0.1 eV, or by 0.3 for an early metal's d and 0.7 for a metal's p."}, "notes": ["Our DFT code projects the states on free atoms' orbitals, made orthogonal by Löwdin's method, and our own script averages over energy, so counts and shares are approximate.", "A shell's centre is the mean energy of the middle 80% of its filled states, over all its element's atoms, and its marks are the means around their 10% and 90% points. Its count includes its share of the bonds, so a formally empty shell has one too.", "Energies are from the Fermi level, and states are counted down to −12 eV, or −17 for Sb 5s and Sb 5p. A shell may have gaps between its marks, so its centre is a mean and needn't be a level. Weight in a distant band can pull a mark far out, and the centre too.", "Densities of states are of both spins, and are converged to about 5%, except beside narrow peaks and in dips. Those at the Fermi level are averaged over about 0.1 eV, so beside a steep edge they take in its tail.", "The rest of the states lies in shells that aren't named, such as most elements' outer s, or in no orbital, as between the atoms. Most metals' empty p shells aren't projected on, so their neighbours' counts and shares take in part of that weight.", "The empty d shell of Sr is projected on for the shares, and not for the counts.", "The d shell of Sr is wide enough to take in part of the neighbours' states, so its weight at the Fermi level can be too high.", "These states are calculated without spin–orbit coupling, which would split Sb 5p."], "values": {"filled_shells": {"Ni 3d": {"electrons_per_atom": 9.0, "centre_eV": -1.88, "lower_mark_eV": -3.5, "upper_mark_eV": -0.8}, "Sb 5s": {"electrons_per_atom": 1.6, "centre_eV": -10.41, "lower_mark_eV": -11.7, "upper_mark_eV": -6.3}, "Sb 5p": {"electrons_per_atom": 3.9, "centre_eV": -4.07, "lower_mark_eV": -6.1, "upper_mark_eV": -1.3}}, "states_at_the_fermi_level_per_eV_per_atom": 0.51, "mean_states_per_eV_per_atom_in_ranges_from_the_fermi_level": {"−1.5 to 0 eV": 1.43, "−0.3 to 0 eV": 0.59, "0 to 0.3 eV": 0.47, "0 to 1.5 eV": 0.42}, "shares_at_the_fermi_level_percent": {"Ni 3d": 64, "Sb 5p": 21, "Sr 4d": 7, "Sb 5s": 2, "the rest": 6}, "states_at_the_fermi_level_per_eV_per_atom_of_its_element": {"Sr 4d": 0.32, "Ni 3d": 0.59, "Sb 5s": 0.034, "Sb 5p": 0.32}}, "structure": {"cell": {"a": 4.012, "b": 12.81, "c": 12.439}, "sites": [["Sr", "4c", 0, 0.1787, 0.25], ["Ni", "4a", 0, 0, 0], ["Ni", "8f", 0, 0.1832, 0.57], ["Ni", "8f", 0, 0.4589, 0.1441], ["Sb", "4c", 0, 0.9012, 0.25], ["Sb", "8f", 0, 0.3734, 0.54]], "relaxed_in": "r²SCAN", "starting_structure": "a calculated one from the Open Quantum Materials Database"}, "ground_state": {"method": "r²SCAN", "program": "our DFT code", "energy_above_hull_meV_per_atom": 7, "magnetic_order": "none"}, "notes_on_the_results": {"notes": ["Within 1.5 eV of the Fermi level the density of states, per eV and atom and averaged over about 0.1 eV, is highest (3.11) at −1.35 eV. It stays above half of that from −2.28 to −0.98 eV, which reaches beyond those 1.5 eV. Within 1.5 eV of the Fermi level it is lowest (0.24) at the upper end of that range."]}, "run_times": {"this_property": ["Our DFT code, r²SCAN single point with density of states, 2 runs (18 atoms, 243 k-points, 1,734-point k-mesh for the density of states): 2.4 to 2.7 min each on 16 vCPUs (Intel Xeon).", "Of these, the runs added for the analysis of the shells (methods run: r²SCAN) used 39 vCPU-minutes.", "Of these, the runs added for the analysis of the Fermi level (methods run: r²SCAN) used 43 vCPU-minutes.", "A calculation may also rest on runs that weren't added for it."]}}